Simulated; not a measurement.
{"formula": "Mn13Cr3O32", "space_group": "C2/m", "property": "refractive index and optical absorption", "method": {"name": "r²SCAN+U by independent particles, moved to HSE06's gap, without excitons, local fields, phonons or spin–orbit coupling", "program": "dft", "known_error": "We have no test on magnets, and in our tests on 54 other crystals with direct gaps over 1.2 eV, it missed the refractive index measured below the gap by 3% on average."}, "notes": ["HSE06 can hold up moments and open a false gap in a compound that is really a metal, as many with one d electron or a mixed valence are.", "The onsets share the error of HSE06's gap. In our tests on 44 magnetic insulators of 3d metals, HSE06 missed the measured gap, mostly an edge of absorption, by 0.7 eV on average, and was usually too wide.", "The remaining notes are on the crystal's structure and ground state.", "In our tests on oxides, the gap in r²SCAN with a U missed measured ones by 0.5 eV on average, and was about as often too wide as too narrow.", "r²SCAN+U can choose the wrong magnetic order, or give one to a crystal that really has none."], "caution": "Some of these results are doubtful; see the notes after them.", "structure": {"cell": {"a": 11.456, "b": 11.434, "c": 9.902, "beta": 125.19}, "sites": [["Mn", "2a", 0, 0, 0], ["Mn", "4f", 0.25, 0.25, 0.5], ["Mn", "4i", 0.2494, 0, -0.0001], ["Mn", "8j", 0.2493, 0.1247, 0.2493], ["Mn", "8j", 0.2498, 0.1251, 0.7501], ["Cr", "2b", 0, 0.5, 0], ["Cr", "4h", 0, 0.2506, 0.5], ["O", "4i", 0.1316, 0, 0.235], ["O", "4i", 0.1471, 0, 0.7648], ["O", "4i", 0.3519, 0, 0.2347], ["O", "4i", 0.3665, 0, 0.7645], ["O", "8j", 0.1316, 0.1104, 0.0142], ["O", "8j", 0.1331, 0.1402, 0.5155], ["O", "8j", 0.1338, 0.2506, 0.7361], ["O", "8j", 0.134, 0.3605, 0.5161], ["O", "8j", 0.1339, 0.39, 0.0154], ["O", "8j", 0.1473, 0.2501, 0.2649]], "relaxed_in": "r²SCAN+U (U = 1.7 eV on Mn and 1 eV on Cr)", "starting_structure": "a calculated one from the Materials Project"}, "values": {"refractive_index_at_long_wavelengths": 2.42, "electronic_permittivity": 5.87, "refractive_index_at_589_nm": 2.64, "refractive_index_at_589_nm_by_polarisation": {"along b": 2.57, "along c": 2.57, "perpendicular to the bc plane": 2.79}, "birefringence_at_long_wavelengths": 0.077, "birefringence_at_589_nm": 0.213, "abbe_number": null, "onset_of_direct_absorption_at_1_per_μm_eV": 2.34, "onset_above_band_gap_eV": 0.22, "onset_of_direct_absorption_at_10_per_μm_eV": 2.85, "direct_absorption_at_589_nm_per_μm": 0, "efficiency_of_an_ideal_solar_cell_0.5_μm_thick_by_direct_absorption_percent": 14.5}, "ground_state": {"method": "r²SCAN+U", "program": "dft", "energy_above_hull_meV_per_atom": 106, "magnetic_order": "ferromagnetic"}, "notes_on_the_results": {"notes": ["Every transition is moved up by 1.61 eV, which makes the least direct gap 2.20 eV, as in HSE06. The band gap in HSE06 is 2.12 eV, and without phonons nothing is absorbed between the two. The calculated cell is nearly 16 copies of a smaller one, whose bands it folds together, so the least direct gap here may be an indirect gap of that smaller cell.", "The transition across r²SCAN+U's least direct gap, at Γ in this cell's folded zone, is forbidden or nearly so: its Kane energy 2|p|²/m is under 0.01 eV. The first transition at that point whose mean Kane energy is 1 eV or more lies 2.00 eV higher.", "Some polarisation reaches 1 per μm at 2.31 eV, and at 2.41 eV all of them do, a spread of 0.10 eV. The first polarisation lies nearly perpendicular to the bc plane and the last along b, 90° apart.", "Up to 9 eV, the mean ε₂, smoothed by 0.1 eV, has peaks of 1.9 at 3.0 eV, 8.2 at 5.7 eV and 8.5 at 7.5 eV.", "The mean index rises by 0.0903 from 656 to 486 nm, for an Abbe number of 18.2, which doesn't count, since the crystal absorbs at or near those wavelengths.", "The mean indices, the absorption, its onsets and the efficiency are from n and k averaged over the three principal polarisations, whose permittivities are the eigenvalues of the complex tensor. The electronic permittivity is the mean of those eigenvalues in the static limit, and so needn't be the mean index squared.", "Sunlight (AM1.5G) offers 12.2 mA/cm² above the band gap of 2.12 eV, of which a film 500 nm thick on a mirror, with no reflection at its front, absorbs 8.7 by direct transitions. With only the radiative loss of a perfect absorber with that gap, a film's efficiency would be 14.5%. That is as uncertain as the absorption near the edge.", "The shift exceeds the gap that it corrects, so the strength of the absorption near the edge is uncertain. Where that absorption is strong, the index is uncertain too, even at long wavelengths. In a magnet one shift for all transitions is crude, and those within an ion's own shell, which colour many such crystals, are missing."]}, "run_times": {"this_property": ["HSE06 single point with band energies (48 atoms, 16 k-points, bands at 2 k-points, spin-polarised): 2.7 min on 32 vCPUs (Intel Xeon).", "r²SCAN+U single point with independent-particle optics (48 atoms, 96 k-points, 441 bands, k·p interpolation between the k-points, spin-polarised): 11 min on 16 vCPUs (Intel Xeon).", "r²SCAN+U single point with independent-particle optics (48 atoms, 96 k-points, 1 k-point for the optics, 139 empty bands, spin-polarised): 6.2 min on 16 vCPUs (Intel Xeon).", "Together these used 6.0 vCPU-hours."]}}